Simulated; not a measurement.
{"formula": "Na3MoO4Cl", "space_group": "P4/nmm", "property": "relaxed structure and ground state", "method": {"name": "PBEsol", "program": "dft", "in_general": "The crystal is relaxed with density functional theory in a plane-wave PAW code, using PBEsol, a GGA functional, with spin. DFT starts from a learned potential's guess (PET-MAD or PET-OMat) where that lies near the starting structure, and from the starting structure too where the guess goes far. A few collinear magnetic orders are tried wherever a moment survives, and the relaxation keeps the starting symmetry unless such an order lowers it. All this is at 0 K, for perfectly ordered crystals, without zero-point energy, spin–orbit coupling, a Hubbard U or long-range dispersion forces."}, "values": {"volume_Å3_per_atom": 16.53, "density_g_per_cm3": 2.95, "formation_energy_eV_per_atom": -2.035, "band_gap_eV": 4.38, "least_direct_gap_eV": 4.4, "magnetic_order": "none"}, "structure": {"origin_choice": 2, "cell": {"a": 7.482, "c": 5.316}, "sites": [["Na", "2c", 0.25, 0.25, 0.362], ["Na", "4d", 0, 0, 0], ["Mo", "2b", 0.75, 0.25, 0.5], ["O", "8i", 0.25, 0.5604, 0.3001], ["Cl", "2c", 0.25, 0.25, 0.847]], "relaxed_in": "PBEsol", "starting_structure": "a measured one from the Crystallography Open Database", "before_relaxation": {"space_group": "P4/nmm", "origin_choice": 2, "cell": {"a": 7.494, "c": 5.341}, "sites": [["Na", "2c", 0.25, 0.25, 0.3642], ["Na", "4d", 0, 0, 0], ["Mo", "2b", 0.75, 0.25, 0.5], ["O", "8i", 0.25, 0.5616, 0.3025], ["Cl", "2c", 0.25, 0.25, 0.8478]]}}, "measured": ["Measured at an unlisted temperature: a = 7.494 Å and c = 5.341 Å (Han et al., Journal of Solid State Chemistry, 2016; COD 1561543). The relaxed volume is 0.8% smaller. In the measured cell, the relaxed fractional coordinates put every atom within 0.02 Å of its measured place."], "notes_on_the_results": {"notes": ["Relaxed Na₃MoO₄Cl: space group P4/nmm, 18 atoms in the primitive cell, 16.53 Å³ per atom, 2.95 g/cm³", "Neighbours: Na1 has 4 O at 2.35 Å and 2 Cl at 2.58 and 2.74 Å [NaO₄Cl₂ octahedron, angles 82 to 98°]. Na2 has 4 O at 2.50 Å and 2 Cl at 2.77 Å [NaO₄Cl₂ octahedron, angles 79 to 101°]. Mo has 4 O at 1.77 Å [MoO₄ tetrahedron]. O has 1 Mo at 1.77 Å and 3 Na (1 at 2.35 and 2 at 2.50 Å). Cl has 6 Na (1 at 2.58, 1 at 2.74 and 4 at 2.77 Å). The shortest Na–Na distance is 3.27 Å and Na–Mo 3.75 Å.", "Formation energy: −2.035 eV per atom, from bcc Na (space group Im-3m), bcc Mo (space group Im-3m), O₂ molecules and Cl₂ molecules.", "Magnetism: no moments survive from a start with parallel spins.", "Band gap (PBEsol): 4.38 eV, indirect, from A to Γ. The least direct gap is 4.40 eV, at Γ."]}, "run_times": {"this_calculation": ["PBEsol single point, 2 runs (18 atoms): 7 s (175 k-points) and 8 s (45 k-points, spin-polarised) on 4 vCPUs (AMD EPYC).", "PBEsol relaxation (18 atoms, 45 k-points, 6 steps): 9 s on 4 vCPUs (AMD EPYC).", "PBEsol single point with band energies, 2 runs (18 atoms, 45 k-points): 7 s (bands at 23 k-points) and 9 s (bands at 39 k-points) on 4 vCPUs (AMD EPYC).", "Together these used 2.7 vCPU-minutes."]}}